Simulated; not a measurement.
{"formula": "YFe(AsO4)2", "space_group": "I-4m2", "property": "magnetic ordering temperature, exchange couplings and magnons", "method": {"name": "r²SCAN+U (U = 2.5 eV on Fe) fit to collinear orders' energies, with a classical Monte Carlo", "program": "The DFT code and UppASD 6.0.2", "known_error": "On oxides and fluorides with a U it was mostly too low, and came within a quarter of the measured ordering temperature for 7 of 9 in our first test but only 1 of 11 in a second, where it gave 0.1 to 2 times the measured one, and it was far too high for a ferromagnetic iodide."}, "notes": ["The couplings are from the energies of collinear orders, with the relaxed crystal held. 6 runs were made, in cells of up to 24 atoms. The k-meshes have 32 to 36 points.", "They are fitted to E = −Σ J e·e over pairs of unit vectors, so a positive J favours parallel spins. There are 3 couplings, out to 6.9 Å, which take in those of longer bonds. They have as many terms as there are energies, so nothing tests the fit.", "The magnons are from linear spin-wave theory without anisotropy.", "The Curie–Weiss temperature is much rougher than an ordering temperature, and can have the wrong sign where couplings compete.", "A coupling's neighbours are the number of such pairs that an atom of its first site has, on average.", "With the same couplings, quantum spins S would have mean-field and Curie–Weiss temperatures (S + 1)/S times as large as these classical ones.", "With a U the couplings and magnons may still be too strong. Classical spins order too low, which can hide that in the temperature.", "The remaining notes are on the crystal's structure and ground state.", "In our tests on oxides, the gap in r²SCAN with a U missed measured ones by 0.5 eV on average, and was about as often too wide as too narrow.", "r²SCAN+U can choose the wrong magnetic order, or give one to a crystal that really has none."], "values": {"neel_temperature_K": 34, "mean_field_temperature_K": 58, "curie_weiss_temperature_K": -52, "model_keeps_the_order": true, "magnon_bandwidth_meV": 6.2, "fastest_magnon_speed_km_per_s": 4.3, "slowest_magnon_speed_km_per_s": 0.82, "mean_spins_with_what_they_induce_μB": {"Fe": 5.0}, "chief_couplings": [{"pair": "Fe–Fe", "distance_Å": 5.74, "neighbours": 8, "spins": "half opposed", "J_meV": 0.12}, {"pair": "Fe–Fe", "distance_Å": 6.15, "neighbours": 2, "spins": "parallel", "J_meV": 0.17}, {"pair": "Fe–Fe", "distance_Å": 6.86, "neighbours": 4, "spins": "opposed", "J_meV": -3.69}]}, "structure": {"cell": {"a": 6.857, "c": 6.149}, "sites": [["Y", "2a", 0, 0, 0], ["Fe", "2c", 0, 0.5, 0.25], ["As", "2b", 0, 0, 0.5], ["As", "2d", 0, 0.5, 0.75], ["O", "8i", 0.1902, 0, 0.6765], ["O", "8i", 0.3214, 0, 0.0631]], "relaxed_in": "r²SCAN+U (U = 2.5 eV on Fe)", "starting_structure": "a calculated one from the Alexandria database"}, "ground_state": {"method": "r²SCAN+U", "program": "dft", "energy_above_hull_meV_per_atom": 95, "magnetic_order": "antiferromagnetic"}, "notes_on_the_results": {"notes": ["All of one atom's couplings add up to: Fe +15.1 meV. In such a sum each counts as positive where it favours this order. In the model, parallel spins lie 14 meV per spin above this order, with the structure held.", "In the model this order is stable against every small turn, so no spiral, canting or other order lies lower."]}, "run_times": {"this_property": ["r²SCAN+U single point, 6 runs (24 atoms, spin-polarised): from 23 s to 37 s (both of those: 32 k-points) on 4 vCPUs (AMD EPYC), summing to 2.9 min.", "UppASD, classical Heisenberg Monte Carlo temperature scan with the model's ground state and spin waves (2 spins and 14 couplings per cell, supercells of some thousands of spins): 23 s on 16 vCPUs (AMD EPYC).", "Together these used 18 vCPU-minutes."]}}